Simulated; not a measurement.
{"material": "amorphous C₅₄H₄₆ at 1.783 g/cm³", "family": "covalent amorphous films", "design": {"base": "C", "second": "H", "second_percent": 46, "third": null, "third_percent": 0, "fourth": null, "fourth_percent": 0, "packing": 76}, "nominal_atomic_percent": {"C": 54.0, "H": 46.0}, "method": "One cell of this glass, which learned potentials quenched from the melt and DFT then relaxed. One cell's values scatter about the glass's. Springs hindered gas molecules from forming while it was hot, and where there is Si they also hinder any O from bonding to C or H. The density is an input. So fast a quench leaves far more dangling bonds than a real film has, and the composition may really crystallise or unmix. VASP then calculated the cells in r²SCAN+rVV10 at one k-point, without spin. A cell counts as relaxed if no force is over 0.15 eV/Å. A learned potential proposes how the ions follow a strain or a field, and directions in which it slides are pinned. That can leave one cell's modulus a fifth too high. The moduli are Voigt's averages, an upper bound. Neighbours are counted within 0.4 Å of the sum of their covalent radii but not across four-membered rings, and their means are over the atoms other than hydrogen. The mean bond length averages each kind of bond's median, and leaves out bonds to hydrogen. The formation energy is from the elements' crystals and molecules, whose runs had their own cutoff and k-meshes, with no correction. The electrons' responses are plain r²SCAN's. The spectrum is of independent electrons on a finer mesh, with the empty bands raised by HSE06's shift. The index is at 633 nm, from ε∞ in a finite field, with that spectrum's dispersion. A defect's absorption can pull a cell's index below √ε∞.", "check_against_measurements": {"summary": "Against measurements on deposited films, at their measured densities, this method's mean error, and its root-mean-square error in a change, were: Young's modulus 15% high and 31% (9 cases, and 4 with no value); index 31% high and 76% (10 cases, and 7 with no value); dielectric constant κ 4% low and 23% (13 cases, and 1 with no value). Over amorphous materials of all sorts, they were 1% high and 2% for 50 bond lengths, and 1% high and 13% for 53 coordination numbers. The index did no better than predicting no change. No formation energy or thermal conductivity was compared.", "properties": {"Young's modulus": {"bar": "missed, with an error in a change of 31%, against a bar of 22% and 143% for predicting no change", "least_change_taken_as_resolved": "37%"}, "dielectric constant κ": {"bar": "missed, with an error in a change of 23%, against a bar of 15% and 40% for predicting no change", "least_change_taken_as_resolved": "27%"}, "mean bond length": {"bar": "missed, with an error in a change of 2.7% among films, against a bar of 2% and 22% for predicting no change", "least_change_taken_as_resolved": "4%"}, "mean coordination number": {"bar": "missed, with an error in a change of 13% (15% among films), against a bar of 10% and 69% for predicting no change", "least_change_taken_as_resolved": "17%"}}, "failed": {"refractive index": "an error in a change of 76%, against a bar of 3.5% and 18% for predicting no change"}}, "atoms_in_the_cell": {"C": 80, "H": 68}, "density_g_per_cm3": 1.783, "youngs_modulus_gpa": 116.802, "mean_coordination": 3.45, "mean_bond_length_angstrom": 1.479, "formation_energy_ev_per_atom": 0.093, "pressure_gpa": 7.294, "bulk_modulus_gpa": 95.632, "shear_modulus_gpa": 45.047, "hse06_gap_between_levels_at_gamma_ev": 1.656, "failures": ["It gave no response to a field. Its ε∞ was very uneven or far too large, as a level in the gap can make it, and is left out."], "structure_from_the_learned_potential": {"cubic_cell_side_angstrom": 9.86, "positions_angstrom": {"C": [[3.205, 5.18, 0.049], [1.169, 2.917, 7.621], [4.918, 2.05, 5.079], [0.081, 1.447, 4.761], [8.959, 4.332, 6.066], [3.443, 6.7, 0.01], [4.014, 4.224, 0.904], [5.708, 1.381, 0.142], [8.697, 3.561, 7.137], [7.84, 0.371, 4.982], [2.672, 0.477, 8.764], [2.08, 0.412, 5.737], [4.134, 1.499, 6.226], [0.889, 4.432, 0.89], [9.214, 1.945, 8.999], [8.539, 4.526, 1.994], [4.424, 1.819, 9.824], [2.683, 1.558, 6.074], [7.388, 5.297, 2.197], [4.825, 5.717, 7.818], [4.692, 6.308, 6.403], [9.043, 6.025, 0.065], [7.488, 3.926, 7.917], [9.336, 7.192, 7.702], [9.58, 7.612, 3.291], [9.841, 6.328, 8.787], [1.102, 0.263, 2.241], [2.028, 2.864, 6.365], [6.627, 1.347, 1.302], [7.028, 9.717, 1.306], [7.5, 8.717, 6.911], [9.423, 4.969, 0.964], [2.372, 2.434, 1.304], [3.82, 1.159, 8.644], [1.745, 5.038, 9.839], [1.247, 5.8, 8.758], [6.595, 8.217, 4.138], [7.919, 6.837, 0.351], [2.829, 8.992, 5.632], [0.894, 5.794, 5.945], [0.478, 3.087, 2.87], [1.406, 3.534, 5.12], [9.742, 9.311, 6.21], [5.059, 4.223, 7.783], [1.374, 8.705, 1.771], [0.67, 7.563, 2.376], [6.47, 5.063, 3.344], [6.967, 9.304, 9.737], [0.435, 4.572, 5.541], [4.625, 1.134, 7.425], [7.156, 6.441, 1.427], [8.595, 1.546, 4.496], [6.284, 3.833, 7.032], [5.991, 0.58, 7.636], [2.265, 5.917, 6.454], [3.36, 6.209, 4.191], [1.153, 8.944, 0.286], [4.088, 0.562, 3.13], [3.513, 5.734, 5.636], [9.807, 6.855, 6.303], [0.404, 8.152, 6.93], [1.318, 3.395, 1.8], [8.13, 2.614, 3.681], [7.921, 7.672, 7.865], [3.567, 5.944, 8.587], [2.334, 5.994, 7.804], [6.26, 0.392, 9.071], [8.338, 9.423, 6.101], [6.076, 9.086, 6.959], [0.973, 2.436, 4.118], [0.649, 0.392, 5.537], [8.963, 3.44, 2.89], [4.339, 1.947, 3.687], [1.98, 0.297, 0.109], [4.512, 7.557, 0.553], [6.954, 9.651, 4.168], [1.891, 1.064, 1.226], [3.582, 2.776, 0.748], [9.581, 2.466, 7.629], [7.81, 8.114, 9.352]], "H": [[7.027, 4.849, 4.255], [9.463, 1.619, 6.965], [8.227, 1.5, 8.996], [7.334, 3.282, 8.779], [2.447, 8.526, 1.906], [0.059, 1.177, 9.278], [1.384, 0.391, 3.268], [3.105, 8.599, 6.61], [4.975, 3.128, 5.26], [0.031, 0.494, 2.179], [7.068, 2.756, 3.622], [1.913, 1.948, 3.897], [7.244, 6.824, 7.715], [3.932, 5.578, 3.52], [2.844, 3.52, 6.631], [0.111, 9.236, 0.172], [6.338, 7.045, 1.749], [5.005, 2.497, 3.028], [4.283, 8.587, 0.268], [3.808, 4.513, 1.94], [5.794, 4.223, 3.181], [7.602, 4.935, 8.317], [5.482, 7.321, 0.151], [1.418, 8.15, 7.271], [4.538, 7.373, 6.47], [5.853, 5.936, 3.505], [6.77, 1.216, 7.206], [9.252, 2.718, 9.763], [5.171, 3.853, 8.794], [5.537, 8.026, 3.963], [2.318, 6.165, 3.878], [2.231, 8.243, 5.125], [4.169, 3.731, 7.412], [5.508, 8.396, 7.575], [3.132, 0.178, 3.445], [4.104, 0.545, 2.045], [1.706, 2.417, 8.415], [6.637, 0.397, 3.349], [7.514, 1.959, 1.123], [5.086, 4.353, 0.751], [2.322, 9.763, 7.927], [4.548, 7.526, 1.645], [6.891, 7.686, 5.037], [3.434, 2.547, 3.638], [2.214, 4.043, 4.596], [6.177, 1.693, 2.212], [1.343, 8.152, 9.445], [4.821, 9.717, 3.484], [3.762, 9.128, 5.1], [3.704, 4.658, 5.563], [7.141, 7.769, 3.31], [2.502, 7.195, 0.106], [9.225, 8.549, 3.695], [8.247, 5.129, 5.892], [7.987, 9.502, 1.78], [5.666, 6.19, 8.327], [9.007, 7.0, 5.592], [6.417, 4.428, 6.132], [8.801, 8.543, 9.505], [6.238, 2.815, 6.697], [5.944, 1.7, 5.111], [9.143, 6.694, 3.656], [6.275, 9.145, 1.848], [5.606, 9.155, 5.986], [1.151, 3.956, 7.904], [1.013, 6.597, 2.029], [5.616, 6.16, 5.847], [3.691, 7.234, 4.046]]}}, "structure_relaxed_by_dft": {"cubic_cell_side_angstrom": 9.86, "positions_angstrom": {"C": [[3.217, 5.2, 0.048], [1.162, 2.916, 7.613], [4.935, 2.056, 5.071], [0.087, 1.451, 4.775], [8.943, 4.357, 6.059], [3.435, 6.723, 0.032], [4.023, 4.228, 0.888], [5.716, 1.363, 0.158], [8.686, 3.604, 7.142], [7.852, 0.383, 5.002], [2.673, 0.459, 8.775], [2.099, 0.419, 5.749], [4.144, 1.538, 6.231], [0.888, 4.423, 0.879], [9.194, 1.942, 8.992], [8.524, 4.504, 1.973], [4.439, 1.799, 9.834], [2.695, 1.576, 6.072], [7.376, 5.272, 2.182], [4.832, 5.739, 7.829], [4.713, 6.331, 6.409], [9.034, 6.009, 0.048], [7.469, 3.951, 7.923], [9.331, 7.176, 7.68], [9.533, 7.602, 3.279], [9.843, 6.323, 8.774], [1.105, 0.245, 2.265], [2.018, 2.875, 6.35], [6.646, 1.324, 1.309], [7.027, 9.683, 1.304], [7.504, 8.722, 6.909], [9.411, 4.94, 0.934], [2.384, 2.424, 1.313], [3.817, 1.154, 8.644], [1.747, 5.044, 9.848], [1.249, 5.805, 8.755], [6.586, 8.23, 4.152], [7.902, 6.812, 0.332], [2.846, 8.992, 5.642], [0.919, 5.789, 5.933], [0.479, 3.076, 2.858], [1.402, 3.534, 5.101], [9.761, 9.314, 6.221], [5.041, 4.243, 7.764], [1.366, 8.681, 1.786], [0.648, 7.54, 2.388], [6.459, 5.05, 3.339], [6.953, 9.277, 9.725], [0.431, 4.585, 5.533], [4.628, 1.156, 7.427], [7.139, 6.417, 1.405], [8.61, 1.559, 4.528], [6.274, 3.852, 7.029], [5.996, 0.591, 7.637], [2.292, 5.91, 6.445], [3.38, 6.242, 4.177], [1.142, 8.933, 0.304], [4.129, 0.56, 3.126], [3.545, 5.749, 5.622], [9.826, 6.857, 6.294], [0.412, 8.144, 6.935], [1.318, 3.378, 1.797], [8.138, 2.63, 3.693], [7.917, 7.657, 7.852], [3.572, 5.961, 8.601], [2.347, 5.997, 7.793], [6.27, 0.387, 9.07], [8.349, 9.43, 6.116], [6.068, 9.085, 6.972], [0.975, 2.437, 4.109], [0.664, 0.394, 5.568], [8.955, 3.434, 2.884], [4.346, 1.955, 3.678], [1.981, 0.285, 0.125], [4.497, 7.582, 0.601], [6.997, 9.648, 4.162], [1.903, 1.048, 1.247], [3.584, 2.775, 0.735], [9.561, 2.491, 7.626], [7.795, 8.09, 9.332]], "H": [[7.018, 4.785, 4.24], [9.402, 1.664, 6.946], [8.194, 1.527, 8.99], [7.317, 3.288, 8.778], [2.442, 8.494, 1.922], [0.02, 1.137, 9.234], [1.4, 0.356, 3.294], [3.105, 8.584, 6.623], [5.02, 3.136, 5.25], [0.028, 0.478, 2.209], [7.07, 2.756, 3.631], [1.916, 1.945, 3.893], [7.237, 6.809, 7.678], [3.916, 5.598, 3.485], [2.821, 3.553, 6.618], [0.094, 9.235, 0.203], [6.316, 7.019, 1.726], [5.009, 2.515, 3.016], [4.252, 8.622, 0.36], [3.828, 4.501, 1.934], [5.744, 4.242, 3.163], [7.563, 4.953, 8.348], [5.463, 7.374, 0.166], [1.422, 8.144, 7.302], [4.557, 7.398, 6.463], [5.879, 5.947, 3.532], [6.791, 1.217, 7.211], [9.269, 2.688, 9.785], [5.116, 3.836, 8.766], [5.505, 8.073, 4.203], [2.325, 6.223, 3.891], [2.244, 8.251, 5.117], [4.151, 3.785, 7.346], [5.522, 8.395, 7.616], [3.17, 0.161, 3.425], [4.172, 0.539, 2.041], [1.699, 2.394, 8.398], [6.706, 0.38, 3.322], [7.541, 1.925, 1.125], [5.1, 4.351, 0.735], [2.302, 9.761, 7.933], [4.548, 7.504, 1.694], [7.032, 7.651, 4.959], [3.431, 2.544, 3.631], [2.196, 4.057, 4.559], [6.207, 1.667, 2.231], [1.317, 8.14, 9.453], [4.875, 9.733, 3.501], [3.787, 9.117, 5.117], [3.737, 4.672, 5.533], [6.928, 7.802, 3.211], [2.486, 7.206, 0.135], [9.174, 8.548, 3.666], [8.229, 5.149, 5.842], [7.998, 9.459, 1.755], [5.678, 6.203, 8.349], [9.059, 7.024, 5.55], [6.417, 4.447, 6.127], [8.781, 8.54, 9.495], [6.227, 2.828, 6.7], [5.95, 1.672, 5.095], [9.073, 6.689, 3.637], [6.271, 9.121, 1.858], [5.574, 9.114, 6.012], [1.161, 3.952, 7.912], [0.997, 6.568, 2.051], [5.651, 6.181, 5.867], [3.735, 7.261, 4.024]]}}, "run_times": ["melt and quenches on learned NEPs in LAMMPS, and an anneal on PET-MAD-S 1.6, 6 runs (147 to 148 atoms): 8,649 to 10,499 s each on 4 vCPUs (AMD EPYC).", "r²SCAN+rVV10 relaxation in VASP, 6 runs (147 to 148 atoms): 287 to 959 s each on 16 vCPUs (AMD EPYC, Intel Xeon).", "r²SCAN response to a field in VASP, 2 runs (148 atoms): 907 to 1,031 s each on 16 vCPUs (AMD EPYC).", "r²SCAN+rVV10 force constants in VASP, 2 runs (148 atoms): 446 to 688 s each on 16 vCPUs (AMD EPYC, Intel Xeon).", "r²SCAN+rVV10 elastic constants in VASP, 6 runs (147 to 148 atoms): 874 to 1,188 s each on 16 vCPUs (AMD EPYC, Intel Xeon).", "HSE06 levels in VASP, 4 runs (147 to 148 atoms): 65 to 433 s each on 16 vCPUs (AMD EPYC).", "r²SCAN optical spectrum in VASP, 4 runs (147 to 148 atoms): 304 to 501 s each on 16 vCPUs (AMD EPYC).", "r²SCAN response to a field in VASP, with no result, 2 runs: 53 to 3,083 s each on 16 vCPUs (AMD EPYC, Intel Xeon)."]}